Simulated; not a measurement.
{"formula": "La2NiIr4Sn3", "space_group": "P-4m2", "property": "Mössbauer parameters", "of": {"nucleus": "119Sn"}, "method": {"name": "r²SCAN", "program": "dft", "known_error": "In our tests its isomer shifts missed 27 measured ones by 0.12 mm/s on average, and its splittings were typically a quarter off, and too large for tin(II)."}, "notes": ["The parameters are for atoms at rest. Velocities are for the γ ray of 23.87 keV. The splitting has the sign of eQVzz, for the excited level's tabulated quadrupole moment Q of −132 mb (Stone, IAEA, INDC(NDS)-0833, 2021). A site's number counts its element's sites in the structure's order.", "The hyperfine field rests on the calculated magnetic order, leaves out its orbital and dipolar parts, and isn't given as a value. At Sb in Pd₂MnSb it was 15% too large (Phys. Rev. C 13, OSTI 7362589).", "The isomer shift is against CaSnO₃ or SnO₂, from the density at the nucleus by a straight line that is fitted to the measured shifts of 27 sites. How well it ranks similar crystals hasn't been tested.", "Spin–orbit coupling is left out, which can move the gradients at and beside Ir and Sn. In our tests it moved some heavy elements' by next to nothing, and Bi's in Bi₂Se₃ by over half.", "The gradients are those of the magnetic state, whose order, uneven filling of the orbitals or slight distortion can give a site a gradient or an asymmetry that the structure's symmetry forbids.", "The remaining notes are on the crystal's structure and ground state.", "r²SCAN can give a metal moments that are too large, or that the real one lacks, and can choose the wrong order."], "caution": "The crystal's structure or ground state is in some doubt; see the notes after the results.", "structure": {"cell": {"a": 4.355, "c": 10.992}, "sites": [["La", "2g", 0, 0.5, 0.2418], ["Ni", "1a", 0, 0, 0], ["Ir", "1c", 0.5, 0.5, 0.5], ["Ir", "1d", 0, 0, 0.5], ["Ir", "2g", 0, 0.5, 0.8698], ["Sn", "1b", 0.5, 0.5, 0], ["Sn", "2g", 0, 0.5, 0.6321]], "relaxed_in": "r²SCAN", "starting_structure": "a calculated one from the Alexandria database"}, "values": {"sites": {"Sn1": {"isomer_shift_mm_per_s": 1.63, "quadrupole_splitting_mm_per_s": 0.58, "Vzz_1e21_V_per_m2": -7.05, "asymmetry": 0, "Vzz_axis": "along c", "contact_hyperfine_field_T": null}, "Sn2": {"isomer_shift_mm_per_s": 1.48, "quadrupole_splitting_mm_per_s": 0.58, "Vzz_1e21_V_per_m2": -7.01, "asymmetry": 0.06, "Vzz_axis": "along c (towards a neighbouring Ir)", "contact_hyperfine_field_T": null}}, "mean_isomer_shift_mm_per_s": 1.53}, "ground_state": {"method": "r²SCAN", "program": "dft", "energy_above_hull_meV_per_atom": 88, "magnetic_order": "antiferromagnetic", "kind_of_order_is_decided_in_this_method": false}, "notes_on_the_results": {"notes": ["At Sn1 the calculation gives a contact hyperfine field of size 5.5 T.", "At Sn2 the calculation gives a contact hyperfine field of size 1.7 T.", "By Löwdin's projections, Sn1's valence shell holds 1.39 s and 2.82 p electrons, of which the p orbital along the axis of Vzz holds 0.96 electrons, and the two across it 0.93 each on average; Sn2's valence shell holds 1.33 s and 2.88 p electrons, of which the p orbital along the axis of Vzz holds 0.99 electrons, and the two across it 0.94 each on average. These counts move charge from anions to cations, so they compare only between sites with like neighbours, and to about 0.03 electron. In our tests an imbalance of under 0.2 electron followed the gradient poorly. In a few test crystals an s electron was worth about +3.6 mm/s of shift, and a p electron −0.4.", "The remaining notes are on the crystal's structure and ground state.", "The magnetic order is undecided, since the lowest states are too close to rank with confidence."]}, "run_times": {"this_property": ["r²SCAN single point with electric field gradients, 2 runs (20 atoms, spin-polarised): 65 s (256 k-points) and 1.9 min (484 k-points) on 16 vCPUs (Intel Xeon).", "r²SCAN single point (20 atoms, 256 k-points, spin-polarised): 2.2 min on 16 vCPUs (Intel Xeon).", "Together these used 83 vCPU-minutes."]}}